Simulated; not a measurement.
{"conductor": "Zr (hcp)", "boundary": "(21-32) twin boundary", "disorientation_deg": 49, "series": ["The resistance of grain boundaries in Zr (hcp): twins by 180° about the boundary's normal", "The resistance of the (21-32) twin boundary in hcp conductors"], "method": "Landauer transmission at zero bias between two semi-infinite perfect crystals, from plane-wave PAW DFT in our DFT code, in r²SCAN, PBEsol and LAK (the meta-GGA of Lebeda, Aschebrock and Kümmel), all on one structure. The junction's potential comes from a slab of 114 atoms, with about 15 Å or more of each crystal, k-points that span 38 Å or more, a Gaussian smearing of 0.1 eV and no search for lower electronic states. Each crystal's potential comes from a bulk run of its own. The plane waves fade out smoothly around 300 eV in r²SCAN, 300 eV in PBEsol and 570 eV in LAK. The conductance per area, G, is averaged over the electrons' energies at 300 K, with the atoms at rest, and is summed over 721 inequivalent k-points in r²SCAN, which the program refined. With G₁ and G₂ the perfect crystals' ballistic conductances, the specific resistance is 1/G − (1/G₁ + 1/G₂)/2, a formula that takes the arriving electrons' directions to be randomised. 1 fΩ m² is 10⁻¹⁵ Ω m². In r²SCAN, PBEsol and LAK we left out the program's second self-consistent run, at 300 K and on refined k-points.", "structure_found_by": "The clean boundary is flat, ordered and at 0 K. 4,682 trials on interatomic potentials, ranked by the learned potential PET-MAD, proposed its forms. r²SCAN relaxed the best in a periodic bicrystal, whose boundaries are about 14 Å apart, and this is the lowest that ended soundly, or the simplest that ties with it. It was then set between two perfect crystals at r²SCAN's lattice, which were held at the offset of that bicrystal's grains, and r²SCAN relaxed the 26 Å between them again, in a slab with about 7 Å or more of each.", "tests": "On 15 ordered grain boundaries in 11 conductors, 25 Å of each crystal in the slab changed the resistance by at most 0.5%. Relaxing a region about 10 Å thicker around each of those boundaries changed its resistance by at most 2%. As a second code, SIESTA with TBtrans repeated 200 of our smaller ordered boundaries in PBEsol, on the same structures and by the same formula. Of those, 95 had a guest, and 183 were drawn at random. It gave no result on 2 more. Our DFT code's whole resistance differed from SIESTA's by a median 1.3%, and by at most 20%.", "lab_check": "This method missed its lab check. As a share of what measured polycrystals show for each boundary crossed, which is itself uncertain by up to twofold, the median resistance of clean coincidence boundaries was about 90% in Al, 20% in Cu and 20% in Ni. Against less certain measurements it was about 50% in Au and 80% in Mo. Aluminium's coherent twin resisted 9 times as much as in its one measurement, in each of two programs. Earlier studies by this method missed too, as real boundaries in bulk metals resisted more than the calculated ones.", "results": {"r²SCAN": {"specific_resistance_fOhm_m2": 3.02, "conductance_per_fOhm_m2": 0.1991, "perfect_crystal's_ballistic_conductance_per_fOhm_m2": 0.499, "percent_of_channels_reflected": 60.1, "program's_estimate_of_the_k_sum's_error_in_the_conductance_percent": 0.7}, "PBEsol": {"specific_resistance_fOhm_m2": 2.92, "conductance_per_fOhm_m2": 0.2084, "perfect_crystal's_ballistic_conductance_per_fOhm_m2": 0.532, "percent_of_channels_reflected": 60.8, "program's_estimate_of_the_k_sum's_error_in_the_conductance_percent": 0.7}, "LAK": {"specific_resistance_fOhm_m2": 3.08, "conductance_per_fOhm_m2": 0.1944, "perfect_crystal's_ballistic_conductance_per_fOhm_m2": 0.483, "percent_of_channels_reflected": 59.8, "program's_estimate_of_the_k_sum's_error_in_the_conductance_percent": 0.7}}, "range_across_methods_as_percent_of_their_mean": 5.2, "resistivity_that_one_such_boundary_across_a_line_every_10_nm_would_add_uOhm_cm": {"r²SCAN": 30.2, "PBEsol": 29.2, "LAK": 30.8}, "copper_calculated_likewise": {"boundary": "Σ5 (210)[001] symmetric tilt boundary", "specific_resistance_fOhm_m2": {"r²SCAN": 0.142, "PBEsol": 0.14, "LAK": 0.146}, "this_boundary's_over_that": {"r²SCAN": 21, "PBEsol": 21, "LAK": 21}}, "the_boundary": {"about": "In r²SCAN, for the clean boundary in the periodic bicrystal. A bond joins atoms within 3.9 Å. An atom is disturbed if its neighbours lie, as a root mean square, over a tenth of the shortest bond from their places in either grain.", "lattice_constants_A": [3.245, 3.245, 5.154], "energy_J_m2": 0.666, "excess_volume_A3_per_A2": 0.03, "repeat's_area_A2": 47.9, "the_boundary's_plane_is": "no mirror or glide plane", "disturbed_atoms_per_nm2": 27.2, "net_bonds_missing_per_nm2": 0.0, "shortest_distances_A": {"bicrystal": {"Zr–Zr": 2.87}, "bulk": {"Zr–Zr": 3.19}}}, "its_electrons": {"method": "r²SCAN", "percent_reflected_at_0.15_eV_below_the_Fermi_level_at_it_and_0.15_eV_above": [57, 60, 63]}, "structure": {"repeat_in_the_plane_A": [[6.0905, 0.0, 0.0], [2.6325, 7.8585, 0.0]], "lower_crystal": {"fills_the_heights_below_A": 0.798, "vectors_A": [[6.0905, 0.0, 0.0], [2.6325, 7.8585, 0.0], [-0.8645, 2.9696, 0.982]], "atoms_A": [["Zr", 4.595, 2.678, 7.017], ["Zr", 7.64, 2.008, 6.363]]}, "atoms_between_A": [["Zr", 2.853, 0.574, 1.115], ["Zr", 5.04, 2.869, 1.434], ["Zr", 1.991, 3.545, 2.103], ["Zr", 4.181, 5.834, 2.433], ["Zr", 7.223, 6.519, 3.087], ["Zr", 0.686, 0.941, 3.421], ["Zr", 3.736, 1.634, 4.047], ["Zr", 5.926, 3.94, 4.394], ["Zr", 2.87, 4.609, 5.066], ["Zr", 5.04, 6.898, 5.399], ["Zr", 8.066, 7.56, 6.045], ["Zr", 1.571, 1.988, 6.325], ["Zr", 4.617, 2.684, 6.966], ["Zr", 6.784, 4.964, 7.375], ["Zr", 3.749, 5.661, 8.022], ["Zr", 3.257, 0.134, 8.395], ["Zr", 6.28, 0.8, 8.908], ["Zr", 2.448, 3.049, 9.2], ["Zr", 5.446, 3.656, 10.064], ["Zr", 7.606, 6.063, 10.224], ["Zr", 4.536, 6.683, 10.981], ["Zr", 4.194, 0.859, 11.52], ["Zr", 1.162, 1.801, 11.654], ["Zr", 3.248, 4.207, 12.14], ["Zr", 6.437, 5.131, 12.871], ["Zr", 5.281, 2.488, 13.73], ["Zr", 2.757, 7.419, 13.751], ["Zr", 2.296, 2.412, 14.334], ["Zr", 5.858, 7.526, 14.62], ["Zr", 3.929, 4.964, 15.154], ["Zr", 6.828, 4.493, 15.873], ["Zr", 4.536, 2.027, 16.458], ["Zr", 1.459, 1.161, 16.836], ["Zr", 8.01, 6.881, 17.144], ["Zr", 4.983, 6.225, 17.861], ["Zr", 2.779, 3.858, 18.144], ["Zr", 5.854, 3.285, 18.898], ["Zr", 3.667, 0.953, 19.209], ["Zr", 0.622, 0.299, 19.775], ["Zr", 7.175, 5.845, 20.119], ["Zr", 4.129, 5.176, 20.774], ["Zr", 1.961, 2.876, 21.143], ["Zr", 5.005, 2.198, 21.798], ["Zr", 5.426, 7.762, 22.106], ["Zr", 2.39, 7.093, 22.739], ["Zr", 6.312, 4.8, 23.078], ["Zr", 3.269, 4.129, 23.742], ["Zr", 1.081, 1.828, 24.078], ["Zr", 4.123, 1.142, 24.722], ["Zr", 4.567, 6.717, 25.054], ["Zr", 7.615, 6.042, 25.712], ["Zr", 5.436, 3.743, 26.035]], "upper_crystal": {"fills_the_heights_above_A": 26.358, "vectors_A": [[-6.0905, 0.0, 0.0], [-2.6325, -7.8585, 0.0], [0.8645, -2.9696, 0.982]], "atoms_A": [["Zr", 4.128, 5.18, 20.793], ["Zr", 1.083, 5.85, 20.139]]}}, "run_times": ["r²SCAN relaxation between two leads, in our DFT code (80 atoms): 228 s on 32 vCPUs (AMD EPYC 9755).", "r²SCAN transmission in our DFT code (114 atoms): 2,468 s on 32 vCPUs (Intel Xeon).", "PBEsol transmission in our DFT code (114 atoms): 3,069 s on 32 vCPUs (AMD EPYC).", "LAK transmission in our DFT code (114 atoms): 3,329 s on 32 vCPUs (AMD EPYC)."]}